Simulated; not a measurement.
{"formula": "HfAl2", "space_group": "P6_3/mmc", "property": "electron–phonon coupling and superconductivity", "method": {"name": "An attempt at harmonic phonons and their coupling to the electrons by linear response in r²SCAN, without spin–orbit coupling, and then at the isotropic Eliashberg equations, with an assumed μ* of 0.13, the conventional value (arXiv:cond-mat/9604124), which we take at the phonons' root mean square energy", "program": "dft"}, "notes": ["The DFT code relaxed the crystal again in r²SCAN, where its volume is the same. Linear response gave its harmonic phonons and their coupling to the electrons, on a mesh that stands for a supercell 16 Å wide. The electrons' smearing of 0.4 eV, with which the phonons were calculated, can hide a weak charge-density wave. For the sums over the Fermi surface, the phonons and their coupling were interpolated onto a much denser mesh."], "caution": "Some of these results are doubtful; see the notes after them.", "structure": {"cell": {"a": 5.232, "c": 8.645}, "sites": [["Hf", "4f", "1/3", "2/3", 0.0643], ["Al", "2a", 0, 0, 0], ["Al", "6h", 0.8292, 0.6584, 0.25]], "relaxed_in": "r²SCAN", "starting_structure": "a calculated one from the Materials Project"}, "values": {"electron_phonon_coupling_lambda": null, "superconducting_temperature_K": null}, "ground_state": {"method": "r²SCAN", "program": "dft", "energy_above_hull_meV_per_atom": 0, "magnetic_order": "none"}, "notes_on_the_results": {"notes": ["No value is given. Its Fermi surface has features that are too fine for the mesh. There were 2 runs, in which the phonons' mesh, the k-points and the Fermi surface's mesh stood for supercells of the following widths. At 16, 31 and 94 Å, the Fermi surface wasn't well resolved, and λ was 0.22. At 16, 31 and 126 Å, the same happened. No larger mesh was tried, by our limits on a calculation's memory and time.", "The run's numbers follow all the same. They may be far off.", "Coupling: λ = 0.22, with 0.37 states per eV per atom at r²SCAN's Fermi level. The density of states is averaged over much less than 0.1 eV, and a mean over that range differs from it. The phonons that couple have a logarithmic mean of 18.7 meV and a root mean square of 23.5 meV, so λ⟨ω²⟩ = 119 meV². That product goes inversely as the mass of the atoms that move, so it weighs light atoms most, and compares the strength of scattering only between crystals of like masses. The highest phonon is 62.4 meV.", "Phonons under 15.8 meV give half of λ. By wavevector, the 25% of the zone that couples most strongly gives half. The three lowest of the 36 branches give 10%. By the atoms that move, Hf gives 0.15 and Al gives 0.07.", "Transition: the isotropic Eliashberg equations give none down to 0.1 K with an assumed repulsion of μ* = 0.13, or even 0.10.", "The coupling makes the electrons 1 + λ = 1.22 times as heavy, and with that their heat capacity over the temperature is γ = 3.14 mJ/(mol K²) per formula unit. The bands alone give a plasma energy of E = 2.2 eV and a Fermi speed of v = 0.29 × 10⁶ m/s, in the mean over directions. With no isotropic transition, no gap, penetration depth or coherence length is given.", "With an eighth of the points on the mesh for the Fermi surface, λ comes out 2% higher. The density of states on the mesh for the Fermi surface is 43% above the converged one, so λ is probably about as much too high. The figure that is given for the states at the Fermi level is the converged one, and not the mesh's. These numbers are from the run at 16, 31 and 126 Å. At q = (0.5, 0, 0) and q = (0.5, 0, 0.5) in the reciprocal axes of the cell that is given, where a distortion would double the primitive cell, the phonons are merely interpolated, so an instability there could be missed.", "The remaining notes are on the crystal's structure and ground state.", "Learned potentials relaxed some other structures of this formula and put them higher, and DFT didn't calculate them, so one may still be lower."], "on_the_method": {"known_error": "In our tests on 39 superconductors it gave 0.3 to 5.5 times the measured transition temperature, and typically 1.3 times, on 20 its λ was typically 1.5 times the value inferred from experiment, and a few metals that hardly superconduct, or don't, got transitions of up to 12 K. Those runs had passed the checks that this one failed."}}, "run_times": {"this_property": ["r²SCAN single point, 2 runs (12 atoms): 3 s (75 k-points) and 28 s (600 k-points) on 4 vCPUs.", "r²SCAN relaxation (12 atoms, 245 k-points, 3 steps): 8 s on 4 vCPUs (Intel Xeon 6975P-C).", "r²SCAN DFPT electron–phonon coupling with its ground state, Boltzmann resistivity and Eliashberg equations, 2 runs (12 atoms, 144 k-points, 18-point q-mesh): 11 min (3,888-point fine k- and q-mesh) and 11 min (9,216-point fine k- and q-mesh) on 60 vCPUs (Intel Xeon).", "Together these used 22 vCPU-hours."]}}